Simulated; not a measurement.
{"step": "SiHF2* → SiHF* + F*", "face": "NiSi₂(111)", "about": "Part of a network of reactions for the thermal atomic layer deposition of NiSi2 on itself. The slab was cut from the crystal at rev-vdW-DF2's lattice (a = 5.437 Å), and is 10.9 Å thick, with its lowest 50% of atoms held and Si outermost. In rev-vdW-DF2 it had the lowest surface energy of 18 endings of 9 low-index faces that aren't polar, each in its smallest cell, at chemical potentials midway between those of the film's equilibria with its two neighbouring solids. In rev-vdW-DF2's tests of this slab with Cl, CO and an adatom, a finer k-mesh than the energies' moved an energy of adsorption by up to 0.02 eV (2.5%), a wider cell (where the site was the same) by 0.009 eV (1.1%), and more held layers by 0.01 eV (1.2%), where the percentages are of those energies' mean size.", "method": "Plane-wave PAW DFT in our DFT code. rev-vdW-DF2 made the structures and vibrations, from starts that learned potentials proposed, and r²SCAN+rVV10, optB88-vdW and RPBE are single points on those structures. optB88-vdW is close kin to rev-vdW-DF2, so their agreement shows little, and RPBE has no dispersion, so it binds large fragments too weakly. A star marks what is adsorbed. Each fragment is alone in its cell on a clean face, where a film that grows is crowded and rough. Energies are electronic, with no zero-point energy unless they say so. The slab is Ni36Si72, with its lowest 54 atoms held, in a cell of 1.15 nm² by 27.5 Å, with a dipole correction. Its k-mesh is 2×2 shifted for structures and 3×3 shifted for energies, which are extrapolated from a Gaussian smearing of 0.2 eV. Each energy had a search for lower electronic states. rev-vdW-DF2's also tested for a magnet, and the other methods have spin only where it found one. Wavenumbers are with the slab held still, so by the reduced mass the stretch of a bond to one of its atoms is too low, by up to about half where that atom is much the lighter. Reactants and products are each at their lowest found, and apart, from runs that aren't among those timed here. Atoms count as bonded within 1.22 times the sum of their covalent radii plus 0.1 Å, and hollows of different stacking aren't told apart.", "search": "The learned potential PET-MAD began 18 scans and 40 guesses with the bonds half made, and refined the lowest, which it also tried at 24 other places. Another learned potential climbed from 32 copies of the lowest tops. DFT tried 4 of the lowest paths, and a lower one may exist. Moves between sites and conformers are taken to be faster than the step. One calculator jumped between all these structures, which is the likely cause of any warning on its trajectory's energy.", "known_errors": ["Against 15 barriers of small molecules on Ru, Rh, Ir and NiAl, derived from measurements (three are those of functionals that match molecular beams, one of them RPBE), the mean absolute error was 0.41 eV (46% of the mean size) in rev-vdW-DF2, 0.50 (55%) in r²SCAN+rVV10, 0.35 (39%) in optB88-vdW and 0.16 (18%) in RPBE. On average rev-vdW-DF2 put the 7 from the gas 0.56 eV (77%) too low, the 5 splittings on the surface 0.29 eV (31%) too low and the 3 recombinations 0.28 eV (22%) too high. In rev-vdW-DF2, 29 differences between them of over 0.2 eV (0.87 on average) were 58% off, and 86% had the right sign. So rev-vdW-DF2 missed our pass mark (0.2 eV and 25%, with differences under 50% off and 85% right in sign). RPBE met it. Trends between faces are barely tested. No measured case had a halogen, a precursor or a large ligand, or was on Mo or a silicide.", "A random 162 steps were searched again on PET-MAD alone, about three times as hard and from another seed. In rev-vdW-DF2 its top was over 0.1 eV lower (about 14% of a typical barrier) in 24, and that much higher in 11. Only 10 of the lower ones were converged saddles that lead to the products, and those were at most 0.5 eV lower.", "As a test of the program alone, VASP made r²SCAN+rVV10 single points on the same structures for 1099 steps of smaller fragments without spin. Its barriers differed from our DFT code's by a mean 0.004 eV (0.6% of their mean size), and by at most 0.03."], "outcome": "The top is a saddle that was converged on DFT's forces, with a negative curvature along its mode. DFT relaxations from its two sides gave the structures before and after it. Those could stop at 0.05 eV/Å, so either may be a shelf and no true minimum.", "top_above_the_reactants_eV": {"rev-vdW-DF2": 0.89, "r²SCAN+rVV10": 0.98, "optB88-vdW": 0.97, "RPBE": 1.04, "range": "0.15 eV, 15% of their mean size (0.09 eV without RPBE)"}, "reaction_energy_eV": {"rev-vdW-DF2": 0.11, "r²SCAN+rVV10": 0.17, "optB88-vdW": 0.13, "RPBE": 0.11, "range": "0.06 eV, 46% of their mean size (0.06 eV without RPBE)", "signs": "agree"}, "rates": {"about": "By transition-state theory, at kT/h over the highest in free energy of the top and the two sides, with no tunnelling, diffusion or count of equivalent paths. Where two fragments meet, a constant is per site, and is to be multiplied by both coverages. The adsorbate's atoms vibrate harmonically on a rigid slab, with imaginary modes and those under 50 cm⁻¹ raised to that, which understates the entropy of what is loosely bound.", "°C": [200, 300, 400], "forward": {"rev-vdW-DF2_zero_point_change_to_the_top_eV": -0.03, "rev-vdW-DF2_prefactor_over_the_top_at_300_°C_per_s": "8.4e+11", "log10_rate_constant_per_s": {"rev-vdW-DF2": [2.7, 4.4, 5.5], "r²SCAN+rVV10": [1.7, 3.5, 4.8], "optB88-vdW": [1.9, 3.6, 4.9], "RPBE": [1.1, 3.0, 4.4], "range": [1.6, 1.4, 1.1], "range_without_RPBE": [1.0, 0.9, 0.7]}}, "backward": {"rev-vdW-DF2_zero_point_change_to_the_top_eV": 0.01, "rev-vdW-DF2_prefactor_over_the_top_at_300_°C_per_s": "2.3e+12", "log10_rate_constant_per_s": {"rev-vdW-DF2": [4.0, 5.5, 6.5], "r²SCAN+rVV10": [3.6, 5.1, 6.2], "optB88-vdW": [3.4, 4.9, 6.0], "RPBE": [2.4, 4.1, 5.4], "range": [1.6, 1.4, 1.1], "range_without_RPBE": [0.6, 0.6, 0.5]}}}, "in_rev-vdW-DF2": {"apart": {"SiHF2*": "Si to 1 Si", "F*": "F to 1 Si", "SiHF*": "Si to 1 Ni and 2 Si"}, "along_the_path": {"before": {"eV_against_the_top_on_the_structures_mesh": -0.39, "parting_F1–Si2_Å": 1.62, "bonded": "Si to 1 Ni and 2 Si"}, "top": {"eV_against_the_top_on_the_structures_mesh": 0.0, "parting_F1–Si2_Å": 1.8, "bonded": "F to 1 Si; Si to 1 Ni and 2 Si"}, "after": {"eV_against_the_top_on_the_structures_mesh": -0.57, "parting_F1–Si2_Å": 3.22, "bonded": "F to 1 Si; Si to 1 Ni and 2 Si"}}, "at_the_top": {"bonds_to_the_slab_Å": {"F1–Si(s)": [2.01], "Si2–Ni(s)": [2.32], "Si2–Si(s)": [2.52, 2.72]}, "own_bonds_Å": {"F1–Si2": 1.8, "Si2–H3": 1.49, "Si2–F4": 1.6}, "bader_charge_e": -0.23, "bader_charges_e": {"F1": -0.88, "Si2": 2.14, "H3": -0.63, "F4": -0.85}, "work_function_eV": {"clean": 4.74, "with_it": 4.99}, "d_band_centre_of_the_bonded_atoms_when_clean_eV": -2.67, "largest_move_of_a_slab_atom_Å": 0.15, "wavenumbers_cm-1": "112i 70 113 123 174 255 295 466 719 815 850 2125", "structure_Å": "F1 0.00 0.00 1.92; Si2 -0.85 1.56 1.63; H3 0.29 2.38 2.15; F4 -1.98 1.42 2.77; Si(s) 0.55 -0.09 -0.01; Ni(s) -1.35 1.11 -0.58; Si(s) -1.45 3.44 0.07"}}, "run_times": ["a search for a fragment's poses with the learned potential PET-MAD (112 atoms): 694 s on 16 vCPUs (AMD EPYC).", "a search for a step's saddles with the learned potential PET-MAD (112 atoms): 1,982 s on 16 vCPUs (AMD EPYC).", "rev-vdW-DF2 search for a saddle and its ends in our DFT code, with the learned potential PET-MAD choosing the steps, 2 runs (112 atoms): 730 to 959 s each on 16 vCPUs (AMD EPYC).", "rev-vdW-DF2 relaxation of a slab in our DFT code (108 atoms): 33 s on 16 vCPUs (AMD EPYC).", "rev-vdW-DF2 single point on a slab in our DFT code, with a search for lower electronic states, 3 runs (108 to 112 atoms): 26 to 457 s each on 16 vCPUs (AMD EPYC, Intel Xeon).", "r²SCAN+rVV10 single point on a slab in our DFT code, with a search for lower electronic states, 2 runs (108 to 112 atoms): 128 to 309 s each on 16 vCPUs (AMD EPYC).", "optB88-vdW single point on a slab in our DFT code, with a search for lower electronic states, 2 runs (108 to 112 atoms): 47 to 61 s each on 16 vCPUs (AMD EPYC).", "RPBE single point on a slab in our DFT code, with a search for lower electronic states, 2 runs (108 to 112 atoms): 45 to 57 s each on 16 vCPUs (AMD EPYC).", "searches for saddles and their ends with a learned potential, and not DFT (112 atoms): 17 s on one shared H100.", "rev-vdW-DF2 force constants of an adsorbate by finite differences in our DFT code (112 atoms): 499 s on 16 vCPUs (Intel Xeon)."]}